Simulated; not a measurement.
{"title": "Diffusion of Sc through Mo₂C, by Mo vacancies", "series": ["Guests in Mo₂C, on the Mo site", "Sc in conducting carbides, on a metal's site"], "method": "Plane-wave PAW DFT in our DFT code, in a neutral periodic cell of the ideal crystal, of fixed size, at 0 K, with no zero-point energy or spin–orbit coupling. The learned potential PET-OMat-S 1.0 proposed starting structures, and gives none of the values. r²SCAN relaxed them with quicker settings: a 2×2×2 k-mesh, a smearing of 0.2 eV, coarser grids, larger cores for a host's late metals, and plane waves that fade out around 390 eV. r²SCAN's energies are single points at those structures, on a 6×6×5 mesh (interpolated from a coarser one) with that cutoff at 450 eV and a search for lower electronic and magnetic states, and are extrapolated from a smearing of 0.1 eV to none. PBEsol, RPBE and optB86b-vdW gave single points on the coarse mesh, with spin only where r²SCAN has moments and with those structures stretched to each one's own lattice, and take r²SCAN's correction for the mesh.", "search": "The potential found 50 forms and tried 140 paths between them. r²SCAN then made 32 relaxations, screened the saddles that could matter by single points, and made 26 climbing-image elastic bands, from bent starts. No saddle's vibrations were calculated. The search allows one vacancy, within 5.6 Å of the guest, and at most one host atom on a wrong site, so it leaves out clusters of vacancies. This is diffusion through the perfect lattice, while in a real film grain boundaries are often much faster.", "definitions": "The migration barrier is the highest saddle of the lowest path found on which the guest can travel without end, over the defect's lowest form. The pair has to travel as a whole, so the vacancy must also get round the guest, or leave it and come back. A binding energy is positive where the two attract. The activation energies are the highest saddle over the lone guest on its site, with and without the cost of making the vacancy, and hold at low temperature while few guests are paired. But where a vacancy costs less than the binding energy, most guests on these sites are paired in equilibrium, so the one with equilibrium vacancies counts from the pair, and equals the migration barrier. Clusters aren't allowed for. A guest that prefers another sort of site has to pay that difference too. A removed host atom goes to a reservoir at either of two limits. Each is where the host meets that pure element (body-centred cubic Mo; diamond) or, if that comes first, where the other element's vacancies cost nothing. Each method has its own limits, which are named as in r²SCAN. These are outer bounds, which ignore antisites, the host's other compounds and any that the guest would form. A relaxation volume is by how much the defect would swell the crystal at a fixed shape (which the bulk modulus also assumes), and directions are on the conventional cell's three axes.", "known_errors": "Against measurements, the main method's activation energies with equilibrium vacancies, taken at a pure element's chemical potential or midway between the two and not at these records' narrower limits, were 51% off on average (2.25 eV, and at worst 101% too high, for Mo in MoSi₂) for 10 cases in TiC, ZrC, NbC, NiAl, MoSi₂, TiSi₂, CoSi₂ and TiN, and 9 were too high. That misses our mark for the values. The other functionals erred alike. The cell's size and the search's limits explain a part. The rest, which wasn't tested, is probably that real samples are off stoichiometry, and diffuse by clusters of defects or along boundaries. So diffusion in a real film may be many decades faster. The barrier wasn't checked apart from the other terms. In tests, a final mesh 1.6 times as dense moved 9 barriers by 0.01 eV on average (0.4% of their size, and 0.03 eV at most), and 21 vacancies' formation energies by 0.03 eV on average (1.4% of their size, and 0.13 eV at most). Cells of twice the size moved 14 barriers by 0.09 eV on average (3.0% of their size, and 0.39 eV at most), and 12 vacancies' formation energies by 0.07 eV on average (2.3% of their size, and 0.29 eV at most). VASP in our DFT code's place moved 7 barriers by 0.01 eV on average (0.3% of their size, and 0.02 eV at most), and 4 vacancies' formation energies by 0.01 eV on average (0.3% of their size, and 0.02 eV at most). The search can miss a lower path or form. Of 53 routes that a test searched again, twice as hard and with other potentials, 4 ended with a saddle or a resting form over 0.1 eV lower, and 2 with one that much higher, by up to 23% of the barrier. Binding energies are less sure in proportion. The denser mesh moved 7 of them by 0.03 eV on average (9% of their size, and 0.06 eV at most), and the larger cells moved 10 by 0.04 eV (10%, and 0.14 eV at most).", "host": {"name": "Mo₂C", "structure": "anti-α-PbO₂ type", "space_group": "Pbcn (60)", "r²SCAN lattice constants, Å": [4.725, 6.052, 5.209], "r²SCAN bulk modulus, GPa": 308, "supercell": "144 sites, at least 12.05 Å from their images", "formation energy, eV per atom": {"r²SCAN": -0.17, "PBEsol": -0.2, "RPBE": -0.18, "optB86b-vdW": -0.19}, "r²SCAN mean Bader charges, e": {"Mo": 0.8, "C": -1.61}, "r²SCAN chemical potentials, in eV from the pure elements'": {"Mo-rich": {"Mo": 0.0, "C": -0.51}, "C-rich": {"Mo": -0.25, "C": 0.0}}}, "values": {"migration barrier, eV": {"r²SCAN": 2.7, "PBEsol": 2.88, "RPBE": 2.69, "optB86b-vdW": 2.73}, "vacancy's formation energy, eV": {"against pure Mo": {"r²SCAN": 2.52, "PBEsol": 2.93, "RPBE": 2.46, "optB86b-vdW": 2.77}, "Mo-rich": {"r²SCAN": 2.52, "PBEsol": 2.93, "RPBE": 2.46, "optB86b-vdW": 2.77}, "C-rich": {"r²SCAN": 2.27, "PBEsol": 2.63, "RPBE": 2.19, "optB86b-vdW": 2.49}}, "activation energy with equilibrium vacancies, eV": {"Mo-rich": {"r²SCAN": 5.09, "PBEsol": 5.64, "RPBE": 5.01, "optB86b-vdW": 5.36}, "C-rich": {"r²SCAN": 4.84, "PBEsol": 5.34, "RPBE": 4.73, "optB86b-vdW": 5.08}}, "binding energy of the lowest pair, eV": {"r²SCAN": 0.14, "PBEsol": 0.17, "RPBE": 0.15, "optB86b-vdW": 0.15}, "activation energy at a fixed concentration of vacancies, eV": {"r²SCAN": 2.57, "PBEsol": 2.71, "RPBE": 2.55, "optB86b-vdW": 2.58}, "r²SCAN binding energy of a pair 5.59 Å apart, partly with the quicker settings, eV": -0.01, "the path's highest hop that moves the guest": {"in which": "the guest moves 2.94 Å", "its top over the lowest pair, eV": {"r²SCAN": 2.41, "PBEsol": 2.49, "RPBE": 2.33, "optB86b-vdW": 2.41}}, "directions": "That barrier is for travel along [1 0 0] or any equivalent. A vacancy that goes further than 5.6 Å from the guest wasn't tried, and might open more directions at that barrier.", "migration barrier within the (0 1 0) plane or any equivalent (an upper bound), eV": {"r²SCAN": 2.72, "PBEsol": 2.93, "RPBE": 2.74, "optB86b-vdW": 2.75}, "migration barrier in all three dimensions (an upper bound), eV": {"r²SCAN": 2.78, "PBEsol": 2.93, "RPBE": 2.8, "optB86b-vdW": 2.75}, "agreement": "r²SCAN, PBEsol, RPBE and optB86b-vdW put the migration barrier from 2.69 to 2.88 eV, a spread of 7% of r²SCAN's value."}, "rates": {"about": "Each is log₁₀ of a rate in s⁻¹, as ν exp(−E/kT) with that functional's energy. ν is 3.8 THz, the frequency in a sine-shaped well of the limiting hop's r²SCAN height, length and mass. That leaves out the entropy and the number of equivalent hops, which can add two or more decades, and an error of 0.1 eV is 0.75 decades at 400 °C.", "one pair's passages over the highest saddle": {"100 °C": {"r²SCAN": -23.9, "PBEsol": -26.3, "RPBE": -23.8, "optB86b-vdW": -24.3}, "400 °C": {"r²SCAN": -7.7, "PBEsol": -9.0, "RPBE": -7.6, "optB86b-vdW": -7.9}, "800 °C": {"r²SCAN": -0.1, "PBEsol": -0.9, "RPBE": -0.1, "optB86b-vdW": -0.2}}}, "the lowest form, in r²SCAN": {"form": "The guest is on a site of Mo, 0.24 Å from its centre. Empty site: Mo (2.6 Å from the guest).", "guest's nearest atoms' distances, Å": {"C": [2.19, 2.2, 2.22]}, "guest's Bader charge, e": 1.58, "guest's Bader volume, Å³": 10.1, "guest's moment, μB": 0.0, "relaxation volume, Å³": -1.6, "atoms around the guest (x y z from it, Å)": "C -1.39 -0.11 1.69; C -1.39 1.41 -0.96; C 1.06 -1.68 -0.98; Mo 2.18 -0.11 -1.91; Mo -0.18 1.38 2.59; Mo 2.27 -1.76 0.72; Mo -0.28 3.00 -0.03; Mo -2.58 1.36 0.77; Mo -0.20 1.37 -2.69; Mo -0.24 -1.69 2.55; Mo -2.53 -1.66 0.77; Mo -0.18 -3.14 -0.10; Mo -0.18 -1.69 -2.67; Mo -2.60 -0.07 -1.85; C 1.01 2.78 1.57"}, "the highest saddle, in r²SCAN": {"on a hop in which": "an atom of Mo moves 2.91 Å", "that atom's nearest atoms' distances, Å": {"C": [2.05, 2.11, 2.5], "Mo": [2.54, 2.62]}, "guest's nearest atoms' distances, Å": {"C": [2.18, 2.2, 2.2]}, "guest's Bader charge, e": 1.55, "guest's Bader volume, Å³": 9.3, "guest's moment, μB": 0.0, "relaxation volume, Å³": 1.1, "atoms around the guest (x y z from it, Å)": "C -1.17 -0.11 1.84; C 1.13 -1.61 -0.99; C -1.29 1.54 -0.91; Mo 2.28 0.00 -1.82; Mo 2.33 1.54 0.85; Mo -2.39 -1.51 0.90; Mo -2.45 1.49 0.84; Mo 2.44 -1.66 0.60; Mo -0.16 1.55 2.59; Mo 1.42 -0.54 2.64; Mo -0.10 1.52 -2.64; Mo -2.49 0.05 -1.78; Mo -0.05 -3.06 -0.01; Mo -0.12 3.07 0.01; Mo -0.09 -1.57 -2.66"}, "path": {"about": "Energies here are r²SCAN's with the quicker settings, over form A, which is the lowest with the final ones. These hops can be repeated without end, and each round advances the guest by 4.72 Å along [1 0 0] on average.", "forms": {"A": {"energy, eV": 0.0, "form": "The guest is on a site of Mo, 0.24 Å from its centre. Empty site: Mo (2.6 Å from the guest)."}, "B": {"energy, eV": 0.1, "form": "The guest is on a site of Mo, 0.06 Å from its centre. Empty site: Mo (5.5 Å from the guest)."}, "C": {"energy, eV": 0.23, "form": "The guest is on a site of Mo, 0.16 Å from its centre. Empty site: Mo (2.8 Å from the guest)."}, "D": {"energy, eV": 0.26, "form": "The guest is on a site of Mo, 0.06 Å from its centre. Empty site: Mo (3.0 Å from the guest)."}, "E": {"energy, eV": 0.25, "form": "The guest is on a site of Mo, 0.08 Å from its centre. Empty site: Mo (3.0 Å from the guest)."}, "F": {"energy, eV": 0.18, "form": "The guest is on a site of Mo, 0.05 Å from its centre. Empty site: Mo (4.1 Å from the guest)."}, "G": {"energy, eV": 0.11, "form": "The guest is on a site of Mo, 0.07 Å from its centre. Empty site: Mo (5.5 Å from the guest)."}, "H": {"energy, eV": 0.21, "form": "The guest is on a site of Mo, 0.13 Å from its centre. Empty site: Mo (2.8 Å from the guest)."}, "I": {"energy, eV": 0.22, "form": "The guest is on a site of Mo, 0.09 Å from its centre. Empty site: Mo (2.9 Å from the guest)."}, "J": {"energy, eV": 0.2, "form": "The guest is on a site of Mo, 0.06 Å from its centre. Empty site: Mo (4.8 Å from the guest)."}, "K": {"energy, eV": 0.31, "form": "The guest is on a site of Mo, 0.04 Å from its centre. Empty site: Mo (3.0 Å from the guest)."}}, "hops": [{"from": "B", "to": "C", "in which": "an atom of Mo moves 2.88 Å", "top, eV": 2.54}, {"from": "C", "to": "D", "in which": "an atom of Mo moves 2.91 Å", "top, eV": 2.56}, {"from": "D", "to": "E", "in which": "the guest moves 2.94 Å", "top, eV": 2.39}, {"from": "E", "to": "F", "in which": "an atom of Mo moves 2.91 Å", "top, eV": 2.67}, {"from": "F", "to": "G", "in which": "an atom of Mo moves 2.91 Å", "top, eV": 2.56}, {"from": "G", "to": "H", "in which": "an atom of Mo moves 2.8 Å", "top, eV": 2.61}, {"from": "H", "to": "I", "in which": "the guest moves 2.74 Å", "top, eV": 1.42}, {"from": "I", "to": "J", "in which": "an atom of Mo moves 2.9 Å", "top, eV": 2.61}, {"from": "J", "to": "K", "in which": "an atom of Mo moves 2.81 Å", "top, eV": 2.56}, {"from": "K", "to": "K", "in which": "the guest moves 3.0 Å", "top, eV": 1.81}, {"from": "K", "to": "J", "in which": "an atom of Mo moves 2.81 Å", "top, eV": 2.56}, {"from": "J", "to": "I", "in which": "an atom of Mo moves 2.9 Å", "top, eV": 2.61}, {"from": "I", "to": "H", "in which": "the guest moves 2.74 Å", "top, eV": 1.42}, {"from": "H", "to": "G", "in which": "an atom of Mo moves 2.8 Å", "top, eV": 2.61}, {"from": "G", "to": "F", "in which": "an atom of Mo moves 2.91 Å", "top, eV": 2.56}, {"from": "F", "to": "E", "in which": "an atom of Mo moves 2.91 Å", "top, eV": 2.67}, {"from": "E", "to": "D", "in which": "the guest moves 2.94 Å", "top, eV": 2.39}, {"from": "D", "to": "C", "in which": "an atom of Mo moves 2.91 Å", "top, eV": 2.56}, {"from": "C", "to": "C", "in which": "the guest moves 2.62 Å", "top, eV": 1.6}, {"from": "C", "to": "B", "in which": "an atom of Mo moves 2.88 Å", "top, eV": 2.54}]}, "run_times": ["r²SCAN relaxation of the perfect supercell, in our DFT code (144 atoms): 133 s on 16 vCPUs (AMD EPYC).", "r²SCAN single points at the full cutoff, on the fine mesh with a search for lower electronic states, and on the coarse mesh, in our DFT code, 2 runs (143 to 144 atoms): 696 to 727 s each on 32 vCPUs (AMD EPYC).", "single points in PBEsol, RPBE, optB86b-vdW, in our DFT code, 2 runs (143 to 144 atoms): 348 to 395 s each on 8 vCPUs (AMD EPYC).", "relaxations of a reference crystal or molecule in each functional, in our DFT code, 8 runs (1 to 12 atoms): 5 to 66 s each on 8 vCPUs (AMD EPYC, Intel Xeon).", "a search for forms and paths with the learned potential PET-OMat-S 1.0, which only proposes structures (143 atoms): 1,528 s on 8 vCPUs (AMD EPYC).", "a stretch of the search for the lowest path, which is many r²SCAN relaxations and elastic bands, in our DFT code (143 atoms): 813 s on one H100.", "r²SCAN single points at the full cutoff, on the fine mesh with a search for lower electronic states, and on the coarse mesh, in our DFT code, 11 runs (143 to 144 atoms): 42 to 59 s each on one H100.", "single points in PBEsol, RPBE, optB86b-vdW, in our DFT code, 2 runs (143 to 144 atoms): 20 to 74 s each on one H100.", "a search for single sites' forms with the learned potential PET-OMat-S 1.0, which only proposes structures, 2 runs (143 to 144 atoms): 73 to 343 s each on 4 vCPUs (AMD EPYC, Intel Xeon).", "r²SCAN relaxations of one site, in our DFT code, 2 runs (143 to 144 atoms): 248 to 1,645 s each on 8 vCPUs (AMD EPYC, AMD EPYC 9755)."]}